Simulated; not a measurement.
{"material": "amorphous La₀.₈Hf₀.₂O₁.₆ on 4H-SiC", "family": "amorphous insulators on GaN and silicon carbide", "design": {"channel": "4H-SiC", "host": "La", "guest": "Hf", "share": 0.2, "nitrogen": 0}, "what": "one periodic stack of partly crystallised La₀.₈Hf₀.₂O₁.₆ and 4H-SiC(0001), with two interfaces", "formula": "Hf7La28C120H24O68Si120", "method": "Quenched from the melt with the learned potential PET-MAD, and partly relaxed in r²SCAN with the channel's inner planes held. The barriers use this stack's line-up, HSE06 edges for the channel, and dielectric-dependent PBE0 edges for the vibrating glass. The channel is two mirrored halves, whose backs are capped with hydrogen and face each other across a gap.", "check_against_measurements": {"summary": "Barriers for holes were compared with 18 photoemission values from three groups, mostly of simple oxides on GaN. A change of insulator within one group's values was 0.63 eV off, against 1.03 eV for predicting no change, but among the metal oxides alone it was hardly better than predicting no change. Barriers for electrons failed the same check (1.6 eV off, no better than no change), and oxynitrides, the interface's own dipole and the other properties are unchecked.", "properties": {"barrier for holes": {"bar": "missed, with an error in a change of 0.63 eV, where 0.5 was allowed and predicting no change gives 1.03", "least_change_taken_as_resolved": "0.65 eV"}}, "failed": {"barrier for electrons": "an error in a change of 1.63 eV, against a bar of 0.50 and 1.60 for predicting no change"}}, "known_limit": "Against 12 measured cases on GaN and SiC, ten of this method's conduction edges were within about 0.8 eV, as often high as low. MgO's was about 3 eV too low, and that of an oxide of Al and Ti 1.5 eV too high. So a change in the barrier for electrons between insulators was no better than predicting none.", "caveats": ["By our own rule, a cell is partly crystallised if its cations' strongest Bragg peak is over half a perfect crystal's. Glassy ones have 0.15 to 0.4 of it, and some lie between.", "The hybrid's gaps of these glasses can miss those of real films by about 2 eV either way. Silica's is 9.9 eV against a measured 8.9 (Afanas'ev and Stesmans, 2000), and MgO's barriers on GaN are 2.3 eV for holes and 0.1 for electrons, against a measured 1.2 and 2.8 (Supardan and colleagues, 2019)."], "quench_ps": 13.8, "partly_crystallised": true, "strongest_bragg_peak_of_the_cations": 0.674, "barriers_ev": {"electrons": 0.275, "holes": 1.954}, "r2scan_gap_at_one_k_point_ev": 1.289, "largest_force_left_ev_angstrom": 0.144, "structure_from_learned_potential": {"lattice_angstrom": [[9.228, 5.328, 0.0], [-9.228, 5.328, 0.0], [0.0, 0.0, 45.907]], "sites_fractional": [["Si", 0.0008, 0.4978, 0.5967], ["Si", 0.1662, 0.8358, 0.5967], ["Si", 0.0001, 0.0013, 0.5995], ["Si", 0.1675, 0.3353, 0.5993], ["Si", 0.3327, 0.6716, 0.5986], ["Si", 0.3384, 0.174, 0.5966], ["Si", 0.5041, 0.5029, 0.5969], ["Si", 0.6628, 0.835, 0.5984], ["Si", 0.4959, 0.004, 0.596], ["Si", 0.6677, 0.3347, 0.5922], ["Si", 0.8339, 0.6665, 0.599], ["Si", 0.8286, 0.1667, 0.5967], ["C", 0.1662, 0.6678, 0.5834], ["C", 0.3306, 0.0033, 0.5824], ["C", 0.167, 0.1687, 0.5846], ["C", 0.3344, 0.5029, 0.5847], ["C", 0.4982, 0.836, 0.5836], ["C", 0.502, 0.3377, 0.5816], ["C", 0.6691, 0.6703, 0.584], ["C", 0.8324, 0.0001, 0.5844], ["C", 0.6646, 0.1669, 0.5817], ["C", 0.8361, 0.5031, 0.5829], ["C", 0.9979, 0.834, 0.5841], ["C", 0.0001, 0.3316, 0.5834], ["Si", 0.1669, 0.6668, 0.5424], ["Si", 0.3324, 0.0003, 0.5419], ["Si", 0.1661, 0.1668, 0.543], ["Si", 0.3332, 0.5005, 0.543], ["Si", 0.4995, 0.8333, 0.5425], ["Si", 0.5002, 0.334, 0.5412], ["Si", 0.6675, 0.6678, 0.5427], ["Si", 0.8334, 0.9996, 0.5429], ["Si", 0.6664, 0.1665, 0.5412], ["Si", 0.8339, 0.5009, 0.5419], ["Si", 0.9992, 0.8335, 0.5428], ["Si", 0.0005, 0.3328, 0.5424], ["C", 0.1667, 0.5, 0.5285], ["C", 0.3333, 0.8333, 0.5285], ["C", 0.1667, 1.0, 0.5285], ["C", 0.3333, 0.3333, 0.5285], ["C", 0.5, 0.6667, 0.5285], ["C", 0.5, 0.1667, 0.5285], ["C", 0.6667, 0.5, 0.5285], ["C", 0.8333, 0.8333, 0.5285], ["C", 0.6667, 1.0, 0.5285], ["C", 0.8333, 0.3333, 0.5285], ["C", 0.0, 0.6667, 0.5285], ["C", 0.0, 0.1667, 0.5285], ["Si", 0.1667, 0.5, 0.4873], ["Si", 0.3333, 0.8333, 0.4873], ["Si", 0.1667, 1.0, 0.4873], ["Si", 0.3333, 0.3333, 0.4873], ["Si", 0.5, 0.6667, 0.4873], ["Si", 0.5, 0.1667, 0.4873], ["Si", 0.6667, 0.5, 0.4873], ["Si", 0.8333, 0.8333, 0.4873], ["Si", 0.6667, 1.0, 0.4873], ["Si", 0.8333, 0.3333, 0.4873], ["Si", 0.0, 0.6667, 0.4873], ["Si", 0.0, 0.1667, 0.4873], ["C", 0.1667, 0.6667, 0.4735], ["C", 0.3333, 0.0, 0.4735], ["C", 0.1667, 0.1667, 0.4735], ["C", 0.3333, 0.5, 0.4735], ["C", 0.5, 0.8333, 0.4735], ["C", 0.5, 0.3333, 0.4735], ["C", 0.6667, 0.6667, 0.4735], ["C", 0.8333, 0.0, 0.4735], ["C", 0.6667, 0.1667, 0.4735], ["C", 0.8333, 0.5, 0.4735], ["C", 0.0, 0.8333, 0.4735], ["C", 0.0, 0.3333, 0.4735], ["Si", 0.1667, 0.6667, 0.4324], ["Si", 0.3333, 0.0, 0.4324], ["Si", 0.1667, 0.1667, 0.4324], ["Si", 0.3333, 0.5, 0.4324], ["Si", 0.5, 0.8333, 0.4324], ["Si", 0.5, 0.3333, 0.4324], ["Si", 0.6667, 0.6667, 0.4324], ["Si", 0.8333, 0.0, 0.4324], ["Si", 0.6667, 0.1667, 0.4324], ["Si", 0.8333, 0.5, 0.4324], ["Si", 0.0, 0.8333, 0.4324], ["Si", 0.0, 0.3333, 0.4324], ["C", 1.0, 0.5, 0.4188], ["C", 0.1667, 0.8333, 0.4188], ["C", 0.0, 0.0, 0.4188], ["C", 0.1667, 0.3333, 0.4188], ["C", 0.3333, 0.6667, 0.4188], ["C", 0.3333, 0.1667, 0.4188], ["C", 0.5, 0.5, 0.4188], ["C", 0.6667, 0.8333, 0.4188], ["C", 0.5, 1.0, 0.4188], ["C", 0.6667, 0.3333, 0.4188], ["C", 0.8333, 0.6667, 0.4188], ["C", 0.8333, 0.1667, 0.4188], ["Si", 1.0, 0.5, 0.3776], ["Si", 0.1667, 0.8333, 0.3776], ["Si", 0.0, 0.0, 0.3776], ["Si", 0.1667, 0.3333, 0.3776], ["Si", 0.3333, 0.6667, 0.3776], ["Si", 0.3333, 0.1667, 0.3776], ["Si", 0.5, 0.5, 0.3776], ["Si", 0.6667, 0.8333, 0.3776], ["Si", 0.5, 1.0, 0.3776], ["Si", 0.6667, 0.3333, 0.3776], ["Si", 0.8333, 0.6667, 0.3776], ["Si", 0.8333, 0.1667, 0.3776], ["C", 0.1667, 0.6667, 0.3638], ["C", 0.3333, 0.0, 0.3638], ["C", 0.1667, 0.1667, 0.3638], ["C", 0.3333, 0.5, 0.3638], ["C", 0.5, 0.8333, 0.3638], ["C", 0.5, 0.3333, 0.3638], ["C", 0.6667, 0.6667, 0.3638], ["C", 0.8333, 0.0, 0.3638], ["C", 0.6667, 0.1667, 0.3638], ["C", 0.8333, 0.5, 0.3638], ["C", 0.0, 0.8333, 0.3638], ["C", 0.0, 0.3333, 0.3638], ["H", 0.1667, 0.6667, 0.3405], ["H", 0.3333, 0.0, 0.3405], ["H", 0.1667, 0.1667, 0.3405], ["H", 0.3333, 0.5, 0.3405], ["H", 0.5, 0.8333, 0.3405], ["H", 0.5, 0.3333, 0.3405], ["H", 0.6667, 0.6667, 0.3405], ["H", 0.8333, 0.0, 0.3405], ["H", 0.6667, 0.1667, 0.3405], ["H", 0.8333, 0.5, 0.3405], ["H", 0.0, 0.8333, 0.3405], ["H", 0.0, 0.3333, 0.3405], ["Si", 0.9993, 0.5016, 0.9989], ["Si", 0.1676, 0.8372, 0.0001], ["Si", 0.9918, 0.9911, 0.0016], ["Si", 0.1657, 0.3382, 0.9998], ["Si", 0.3363, 0.6808, 0.9991], ["Si", 0.3256, 0.1672, 0.9999], ["Si", 0.4978, 0.5013, 0.9975], ["Si", 0.6652, 0.8377, 0.9995], ["Si", 0.5052, 0.0076, 0.0003], ["Si", 0.6585, 0.3344, 0.9989], ["Si", 0.8355, 0.6657, 0.0004], ["Si", 0.8388, 0.1675, 0.9991], ["C", 0.1653, 0.669, 0.0132], ["C", 0.3342, 0.0039, 0.0132], ["C", 0.16, 0.1664, 0.0134], ["C", 0.335, 0.5073, 0.0117], ["C", 0.5016, 0.8396, 0.0141], ["C", 0.4944, 0.3349, 0.013], ["C", 0.666, 0.6672, 0.0119], ["C", 0.8306, 0.0003, 0.0143], ["C", 0.6715, 0.1734, 0.0126], ["C", 0.8301, 0.4973, 0.013], ["C", 0.0002, 0.8306, 0.0148], ["C", 0.0002, 0.3366, 0.0133], ["Si", 0.1663, 0.6668, 0.0546], ["Si", 0.3334, 0.0006, 0.0547], ["Si", 0.1654, 0.1667, 0.0547], ["Si", 0.3341, 0.5016, 0.0541], ["Si", 0.5003, 0.8344, 0.0549], ["Si", 0.4991, 0.334, 0.0545], ["Si", 0.6661, 0.6664, 0.0541], ["Si", 0.8325, 0.0002, 0.0551], ["Si", 0.668, 0.1682, 0.0544], ["Si", 0.8327, 0.4991, 0.0546], ["Si", 0.0001, 0.8325, 0.0554], ["Si", 0.9999, 0.3339, 0.0546], ["C", 0.1667, 0.5, 0.0684], ["C", 0.3333, 0.8333, 0.0684], ["C", 0.1667, 1.0, 0.0684], ["C", 0.3333, 0.3333, 0.0684], ["C", 0.5, 0.6667, 0.0684], ["C", 0.5, 0.1667, 0.0684], ["C", 0.6667, 0.5, 0.0684], ["C", 0.8333, 0.8333, 0.0684], ["C", 0.6667, 1.0, 0.0684], ["C", 0.8333, 0.3333, 0.0684], ["C", 0.0, 0.6667, 0.0684], ["C", 0.0, 0.1667, 0.0684], ["Si", 0.1667, 0.5, 0.1097], ["Si", 0.3333, 0.8333, 0.1097], ["Si", 0.1667, 1.0, 0.1097], ["Si", 0.3333, 0.3333, 0.1097], ["Si", 0.5, 0.6667, 0.1097], ["Si", 0.5, 0.1667, 0.1097], ["Si", 0.6667, 0.5, 0.1097], ["Si", 0.8333, 0.8333, 0.1097], ["Si", 0.6667, 1.0, 0.1097], ["Si", 0.8333, 0.3333, 0.1097], ["Si", 0.0, 0.6667, 0.1097], ["Si", 0.0, 0.1667, 0.1097], ["C", 0.1667, 0.6667, 0.1234], ["C", 0.3333, 0.0, 0.1234], ["C", 0.1667, 0.1667, 0.1234], ["C", 0.3333, 0.5, 0.1234], ["C", 0.5, 0.8333, 0.1234], ["C", 0.5, 0.3333, 0.1234], ["C", 0.6667, 0.6667, 0.1234], ["C", 0.8333, 0.0, 0.1234], ["C", 0.6667, 0.1667, 0.1234], ["C", 0.8333, 0.5, 0.1234], ["C", 0.0, 0.8333, 0.1234], ["C", 0.0, 0.3333, 0.1234], ["Si", 0.1667, 0.6667, 0.1646], ["Si", 0.3333, 0.0, 0.1646], ["Si", 0.1667, 0.1667, 0.1646], ["Si", 0.3333, 0.5, 0.1646], ["Si", 0.5, 0.8333, 0.1646], ["Si", 0.5, 0.3333, 0.1646], ["Si", 0.6667, 0.6667, 0.1646], ["Si", 0.8333, 0.0, 0.1646], ["Si", 0.6667, 0.1667, 0.1646], ["Si", 0.8333, 0.5, 0.1646], ["Si", 0.0, 0.8333, 0.1646], ["Si", 0.0, 0.3333, 0.1646], ["C", 1.0, 0.5, 0.1781], ["C", 0.1667, 0.8333, 0.1781], ["C", 0.0, 0.0, 0.1781], ["C", 0.1667, 0.3333, 0.1781], ["C", 0.3333, 0.6667, 0.1781], ["C", 0.3333, 0.1667, 0.1781], ["C", 0.5, 0.5, 0.1781], ["C", 0.6667, 0.8333, 0.1781], ["C", 0.5, 1.0, 0.1781], ["C", 0.6667, 0.3333, 0.1781], ["C", 0.8333, 0.6667, 0.1781], ["C", 0.8333, 0.1667, 0.1781], ["Si", 1.0, 0.5, 0.2194], ["Si", 0.1667, 0.8333, 0.2194], ["Si", 0.0, 0.0, 0.2194], ["Si", 0.1667, 0.3333, 0.2194], ["Si", 0.3333, 0.6667, 0.2194], ["Si", 0.3333, 0.1667, 0.2194], ["Si", 0.5, 0.5, 0.2194], ["Si", 0.6667, 0.8333, 0.2194], ["Si", 0.5, 1.0, 0.2194], ["Si", 0.6667, 0.3333, 0.2194], ["Si", 0.8333, 0.6667, 0.2194], ["Si", 0.8333, 0.1667, 0.2194], ["C", 0.1667, 0.6667, 0.2331], ["C", 0.3333, 0.0, 0.2331], ["C", 0.1667, 0.1667, 0.2331], ["C", 0.3333, 0.5, 0.2331], ["C", 0.5, 0.8333, 0.2331], ["C", 0.5, 0.3333, 0.2331], ["C", 0.6667, 0.6667, 0.2331], ["C", 0.8333, 0.0, 0.2331], ["C", 0.6667, 0.1667, 0.2331], ["C", 0.8333, 0.5, 0.2331], ["C", 0.0, 0.8333, 0.2331], ["C", 0.0, 0.3333, 0.2331], ["H", 0.1667, 0.6667, 0.2564], ["H", 0.3333, 0.0, 0.2564], ["H", 0.1667, 0.1667, 0.2564], ["H", 0.3333, 0.5, 0.2564], ["H", 0.5, 0.8333, 0.2564], ["H", 0.5, 0.3333, 0.2564], ["H", 0.6667, 0.6667, 0.2564], ["H", 0.8333, 0.0, 0.2564], ["H", 0.6667, 0.1667, 0.2564], ["H", 0.8333, 0.5, 0.2564], ["H", 0.0, 0.8333, 0.2564], ["H", 0.0, 0.3333, 0.2564], ["O", 0.1771, 0.4936, 0.6952], ["O", 0.5195, 0.1669, 0.6881], ["La", 0.9412, 0.2523, 0.7938], ["La", 0.8087, 0.822, 0.669], ["O", 0.9294, 0.2765, 0.7378], ["La", 0.4834, 0.9622, 0.7928], ["O", 0.1651, 0.3445, 0.9641], ["O", 0.3436, 0.713, 0.9638], ["O", 0.8428, 0.418, 0.7864], ["O", 0.2887, 0.6877, 0.785], ["O", 0.0157, 0.8348, 0.6872], ["La", 0.8288, 0.4362, 0.7338], ["O", 0.0871, 0.7135, 0.8486], ["O", 0.8064, 0.1657, 0.6314], ["La", 0.2329, 0.0345, 0.6656], ["O", 0.5703, 0.3784, 0.8957], ["O", 0.6505, 0.8311, 0.6339], ["O", 0.365, 0.1991, 0.6314], ["O", 0.5168, 0.4968, 0.6321], ["O", 0.9978, 0.5063, 0.9627], ["La", 0.4839, 0.1507, 0.8658], ["Hf", 0.4464, 0.3013, 0.9323], ["O", 0.9545, 0.0776, 0.8881], ["La", 0.0537, 0.6516, 0.7971], ["La", 0.1647, 0.2964, 0.7338], ["O", 0.5707, 0.7247, 0.7753], ["O", 0.79, 0.8102, 0.7266], ["O", 0.4928, 0.9358, 0.8436], ["Hf", 0.3781, 0.5504, 0.7918], ["O", 0.1981, 0.3451, 0.7846], ["La", 0.8938, 0.4576, 0.8633], ["O", 0.8838, 0.5057, 0.9112], ["O", 0.7588, 0.7965, 0.8488], ["O", 0.3888, 0.0969, 0.9155], ["O", 0.8317, 0.6517, 0.6346], ["La", 0.5494, 0.9535, 0.6707], ["La", 0.3088, 0.7145, 0.7303], ["O", 0.6961, 0.5466, 0.7603], ["O", 0.2908, 0.9876, 0.7633], ["O", 0.1679, 0.3412, 0.635], ["La", 0.0517, 0.8861, 0.7375], ["O", 0.998, 0.0908, 0.8231], ["La", 0.0139, 0.8962, 0.8637], ["Hf", 0.5993, 0.6247, 0.7338], ["O", 0.5168, 0.0214, 0.9648], ["O", 0.5183, 0.972, 0.737], ["La", 0.5641, 0.5492, 0.8578], ["O", 0.8467, 0.6591, 0.9646], ["La", 0.6886, 0.9653, 0.8745], ["La", 0.8085, 0.8632, 0.7991], ["La", 0.2973, 0.712, 0.8669], ["O", 0.2427, 0.1095, 0.8509], ["La", 0.2199, 0.122, 0.8001], ["La", 0.9614, 0.2872, 0.6669], ["La", 0.777, 0.2822, 0.9331], ["O", 0.8518, 0.4335, 0.6833], ["La", 0.0726, 0.66, 0.668], ["O", 0.4953, 0.1798, 0.8117], ["Hf", 0.3658, 0.914, 0.9351], ["O", 0.5755, 0.2602, 0.7532], ["O", 0.5137, 0.7391, 0.701], ["O", 0.4946, 0.4942, 0.9601], ["O", 0.476, 0.4341, 0.8046], ["O", 0.8577, 0.1674, 0.9633], ["O", 0.7312, 0.2056, 0.8803], ["O", 0.1717, 0.8411, 0.9637], ["O", 0.4905, 0.02, 0.6306], ["O", 0.9471, 0.7989, 0.9104], ["Hf", 0.0096, 0.6789, 0.9354], ["O", 0.1428, 0.4697, 0.8888], ["O", 0.2874, 0.3138, 0.9113], ["O", 0.2534, 0.1322, 0.7159], ["O", 0.7258, 0.0326, 0.789], ["O", 0.0034, 0.067, 0.7577], ["O", 0.6609, 0.8388, 0.9642], ["O", 0.0215, 0.8515, 0.7959], ["O", 0.3695, 0.5719, 0.8362], ["O", 0.3096, 0.17, 0.9644], ["O", 0.0022, 0.9975, 0.6351], ["O", 0.6336, 0.3313, 0.9626], ["La", 0.6337, 0.382, 0.6595], ["La", 0.7628, 0.0147, 0.7355], ["O", 0.2982, 0.8719, 0.695], ["O", 0.1681, 0.8386, 0.632], ["O", 0.332, 0.6788, 0.6344], ["La", 0.3821, 0.5426, 0.666], ["Hf", 0.4309, 0.1026, 0.7287], ["Hf", 0.6297, 0.3827, 0.7941], ["O", 0.4852, 0.9078, 0.9025], ["O", 0.9962, 0.4874, 0.6317], ["O", 0.378, 0.5165, 0.7437], ["O", 0.5957, 0.526, 0.6954], ["La", 0.7052, 0.7135, 0.9333], ["O", 0.1984, 0.7374, 0.9135], ["O", 0.7161, 0.4701, 0.8342], ["O", 0.0268, 0.3973, 0.8333], ["La", 0.0618, 0.1311, 0.9361], ["La", 0.135, 0.2863, 0.8616], ["La", 0.2878, 0.5324, 0.9303], ["O", 0.5236, 0.6656, 0.8969], ["O", 0.8031, 0.0451, 0.6865], ["O", 0.9702, 0.9578, 0.967], ["O", 0.0502, 0.6575, 0.7432]]}, "structure_after_r2scan": {"lattice_angstrom": [[9.228, 5.328, 0.0], [-9.228, 5.328, 0.0], [0.0, 0.0, 45.907]], "sites_fractional": [["Si", 0.0015, 0.4947, 0.5969], ["Si", 0.1655, 0.8317, 0.5967], ["Si", 0.0019, 1.0, 0.5995], ["Si", 0.1698, 0.3335, 0.5991], ["Si", 0.333, 0.6685, 0.5989], ["Si", 0.3367, 0.1699, 0.5967], ["Si", 0.5069, 0.5007, 0.5968], ["Si", 0.6645, 0.8318, 0.5987], ["Si", 0.4928, 0.9994, 0.5969], ["Si", 0.6666, 0.3314, 0.5866], ["Si", 0.8339, 0.6652, 0.5986], ["Si", 0.8288, 0.1644, 0.5975], ["C", 0.1661, 0.6645, 0.5836], ["C", 0.3302, 0.0002, 0.5827], ["C", 0.1676, 0.1671, 0.5844], ["C", 0.3366, 0.5013, 0.5849], ["C", 0.4992, 0.8342, 0.5843], ["C", 0.5012, 0.3342, 0.5814], ["C", 0.6696, 0.6683, 0.5837], ["C", 0.8329, 0.9989, 0.5849], ["C", 0.6635, 0.163, 0.5823], ["C", 0.8352, 0.4995, 0.5833], ["C", 0.9985, 0.832, 0.5841], ["C", 0.0001, 0.329, 0.5838], ["Si", 0.1672, 0.6661, 0.5425], ["Si", 0.3318, 0.9993, 0.5421], ["Si", 0.1659, 0.166, 0.543], ["Si", 0.3339, 0.5007, 0.5431], ["Si", 0.4993, 0.8328, 0.5429], ["Si", 0.4991, 0.3333, 0.5405], ["Si", 0.6675, 0.668, 0.5427], ["Si", 0.8338, 0.9996, 0.5432], ["Si", 0.6659, 0.1647, 0.5409], ["Si", 0.8345, 0.5011, 0.5412], ["Si", 0.9992, 0.8335, 0.5429], ["Si", 0.0009, 0.332, 0.5427], ["C", 0.1667, 0.5, 0.5285], ["C", 0.3333, 0.8333, 0.5285], ["C", 0.1667, 1.0, 0.5285], ["C", 0.3333, 0.3333, 0.5285], ["C", 0.5, 0.6667, 0.5285], ["C", 0.5, 0.1667, 0.5285], ["C", 0.6667, 0.5, 0.5285], ["C", 0.8333, 0.8333, 0.5285], ["C", 0.6667, 1.0, 0.5285], ["C", 0.8333, 0.3333, 0.5285], ["C", 0.0, 0.6667, 0.5285], ["C", 0.0, 0.1667, 0.5285], ["Si", 0.1667, 0.5, 0.4873], ["Si", 0.3333, 0.8333, 0.4873], ["Si", 0.1667, 1.0, 0.4873], ["Si", 0.3333, 0.3333, 0.4873], ["Si", 0.5, 0.6667, 0.4873], ["Si", 0.5, 0.1667, 0.4873], ["Si", 0.6667, 0.5, 0.4873], ["Si", 0.8333, 0.8333, 0.4873], ["Si", 0.6667, 1.0, 0.4873], ["Si", 0.8333, 0.3333, 0.4873], ["Si", 0.0, 0.6667, 0.4873], ["Si", 0.0, 0.1667, 0.4873], ["C", 0.1667, 0.6667, 0.4735], ["C", 0.3333, 0.0, 0.4735], ["C", 0.1667, 0.1667, 0.4735], ["C", 0.3333, 0.5, 0.4735], ["C", 0.5, 0.8333, 0.4735], ["C", 0.5, 0.3333, 0.4735], ["C", 0.6667, 0.6667, 0.4735], ["C", 0.8333, 0.0, 0.4735], ["C", 0.6667, 0.1667, 0.4735], ["C", 0.8333, 0.5, 0.4735], ["C", 0.0, 0.8333, 0.4735], ["C", 0.0, 0.3333, 0.4735], ["Si", 0.1667, 0.6667, 0.4324], ["Si", 0.3333, 0.0, 0.4324], ["Si", 0.1667, 0.1667, 0.4324], ["Si", 0.3333, 0.5, 0.4324], ["Si", 0.5, 0.8333, 0.4324], ["Si", 0.5, 0.3333, 0.4324], ["Si", 0.6667, 0.6667, 0.4324], ["Si", 0.8333, 0.0, 0.4324], ["Si", 0.6667, 0.1667, 0.4324], ["Si", 0.8333, 0.5, 0.4324], ["Si", 0.0, 0.8333, 0.4324], ["Si", 0.0, 0.3333, 0.4324], ["C", 1.0, 0.5, 0.4188], ["C", 0.1667, 0.8333, 0.4188], ["C", 0.0, 0.0, 0.4188], ["C", 0.1667, 0.3333, 0.4188], ["C", 0.3333, 0.6667, 0.4188], ["C", 0.3333, 0.1667, 0.4188], ["C", 0.5, 0.5, 0.4188], ["C", 0.6667, 0.8333, 0.4188], ["C", 0.5, 1.0, 0.4188], ["C", 0.6667, 0.3333, 0.4188], ["C", 0.8333, 0.6667, 0.4188], ["C", 0.8333, 0.1667, 0.4188], ["Si", 1.0, 0.5, 0.3776], ["Si", 0.1667, 0.8333, 0.3776], ["Si", 0.0, 0.0, 0.3776], ["Si", 0.1667, 0.3333, 0.3776], ["Si", 0.3333, 0.6667, 0.3776], ["Si", 0.3333, 0.1667, 0.3776], ["Si", 0.5, 0.5, 0.3776], ["Si", 0.6667, 0.8333, 0.3776], ["Si", 0.5, 1.0, 0.3776], ["Si", 0.6667, 0.3333, 0.3776], ["Si", 0.8333, 0.6667, 0.3776], ["Si", 0.8333, 0.1667, 0.3776], ["C", 0.1667, 0.6667, 0.3638], ["C", 0.3333, 0.0, 0.3638], ["C", 0.1667, 0.1667, 0.3638], ["C", 0.3333, 0.5, 0.3638], ["C", 0.5, 0.8333, 0.3638], ["C", 0.5, 0.3333, 0.3638], ["C", 0.6667, 0.6667, 0.3638], ["C", 0.8333, 0.0, 0.3638], ["C", 0.6667, 0.1667, 0.3638], ["C", 0.8333, 0.5, 0.3638], ["C", 0.0, 0.8333, 0.3638], ["C", 0.0, 0.3333, 0.3638], ["H", 0.1667, 0.6667, 0.3405], ["H", 0.3333, 0.0, 0.3405], ["H", 0.1667, 0.1667, 0.3405], ["H", 0.3333, 0.5, 0.3405], ["H", 0.5, 0.8333, 0.3405], ["H", 0.5, 0.3333, 0.3405], ["H", 0.6667, 0.6667, 0.3405], ["H", 0.8333, 0.0, 0.3405], ["H", 0.6667, 0.1667, 0.3405], ["H", 0.8333, 0.5, 0.3405], ["H", 0.0, 0.8333, 0.3405], ["H", 0.0, 0.3333, 0.3405], ["Si", 0.0025, 0.4986, 0.9994], ["Si", 0.1687, 0.837, 1.0], ["Si", 0.9892, 0.9911, 0.001], ["Si", 0.1603, 0.3248, 0.9994], ["Si", 0.3366, 0.6775, 0.9993], ["Si", 0.3301, 0.1666, 0.0011], ["Si", 0.4996, 0.499, 0.9974], ["Si", 0.6641, 0.8371, 0.0003], ["Si", 0.5044, 0.005, 0.0011], ["Si", 0.6614, 0.3317, 0.9996], ["Si", 0.839, 0.6635, 0.0003], ["Si", 0.8342, 0.1658, 0.0004], ["C", 0.1665, 0.6685, 0.0132], ["C", 0.3345, 0.0017, 0.0138], ["C", 0.1609, 0.1609, 0.0139], ["C", 0.3324, 0.5014, 0.0106], ["C", 0.5002, 0.8364, 0.0147], ["C", 0.4978, 0.3349, 0.0135], ["C", 0.6681, 0.6662, 0.0115], ["C", 0.8299, 0.9993, 0.0148], ["C", 0.6687, 0.1703, 0.0139], ["C", 0.8327, 0.4954, 0.0131], ["C", 0.0006, 0.8312, 0.0142], ["C", 0.0007, 0.3332, 0.0138], ["Si", 0.1665, 0.6669, 0.0545], ["Si", 0.3332, 0.9999, 0.0549], ["Si", 0.165, 0.1652, 0.0548], ["Si", 0.3331, 0.5002, 0.0537], ["Si", 0.5, 0.8339, 0.0552], ["Si", 0.4999, 0.334, 0.0547], ["Si", 0.6667, 0.6661, 0.054], ["Si", 0.8325, 0.9999, 0.0552], ["Si", 0.6673, 0.1676, 0.0549], ["Si", 0.8332, 0.4986, 0.0545], ["Si", 0.0003, 0.8328, 0.055], ["Si", 0.0002, 0.3333, 0.0547], ["C", 0.1667, 0.5, 0.0684], ["C", 0.3333, 0.8333, 0.0684], ["C", 0.1667, 1.0, 0.0684], ["C", 0.3333, 0.3333, 0.0684], ["C", 0.5, 0.6667, 0.0684], ["C", 0.5, 0.1667, 0.0684], ["C", 0.6667, 0.5, 0.0684], ["C", 0.8333, 0.8333, 0.0684], ["C", 0.6667, 1.0, 0.0684], ["C", 0.8333, 0.3333, 0.0684], ["C", 0.0, 0.6667, 0.0684], ["C", 0.0, 0.1667, 0.0684], ["Si", 0.1667, 0.5, 0.1097], ["Si", 0.3333, 0.8333, 0.1097], ["Si", 0.1667, 1.0, 0.1097], ["Si", 0.3333, 0.3333, 0.1097], ["Si", 0.5, 0.6667, 0.1097], ["Si", 0.5, 0.1667, 0.1097], ["Si", 0.6667, 0.5, 0.1097], ["Si", 0.8333, 0.8333, 0.1097], ["Si", 0.6667, 1.0, 0.1097], ["Si", 0.8333, 0.3333, 0.1097], ["Si", 0.0, 0.6667, 0.1097], ["Si", 0.0, 0.1667, 0.1097], ["C", 0.1667, 0.6667, 0.1234], ["C", 0.3333, 0.0, 0.1234], ["C", 0.1667, 0.1667, 0.1234], ["C", 0.3333, 0.5, 0.1234], ["C", 0.5, 0.8333, 0.1234], ["C", 0.5, 0.3333, 0.1234], ["C", 0.6667, 0.6667, 0.1234], ["C", 0.8333, 0.0, 0.1234], ["C", 0.6667, 0.1667, 0.1234], ["C", 0.8333, 0.5, 0.1234], ["C", 0.0, 0.8333, 0.1234], ["C", 0.0, 0.3333, 0.1234], ["Si", 0.1667, 0.6667, 0.1646], ["Si", 0.3333, 0.0, 0.1646], ["Si", 0.1667, 0.1667, 0.1646], ["Si", 0.3333, 0.5, 0.1646], ["Si", 0.5, 0.8333, 0.1646], ["Si", 0.5, 0.3333, 0.1646], ["Si", 0.6667, 0.6667, 0.1646], ["Si", 0.8333, 0.0, 0.1646], ["Si", 0.6667, 0.1667, 0.1646], ["Si", 0.8333, 0.5, 0.1646], ["Si", 0.0, 0.8333, 0.1646], ["Si", 0.0, 0.3333, 0.1646], ["C", 1.0, 0.5, 0.1781], ["C", 0.1667, 0.8333, 0.1781], ["C", 0.0, 0.0, 0.1781], ["C", 0.1667, 0.3333, 0.1781], ["C", 0.3333, 0.6667, 0.1781], ["C", 0.3333, 0.1667, 0.1781], ["C", 0.5, 0.5, 0.1781], ["C", 0.6667, 0.8333, 0.1781], ["C", 0.5, 1.0, 0.1781], ["C", 0.6667, 0.3333, 0.1781], ["C", 0.8333, 0.6667, 0.1781], ["C", 0.8333, 0.1667, 0.1781], ["Si", 1.0, 0.5, 0.2194], ["Si", 0.1667, 0.8333, 0.2194], ["Si", 0.0, 0.0, 0.2194], ["Si", 0.1667, 0.3333, 0.2194], ["Si", 0.3333, 0.6667, 0.2194], ["Si", 0.3333, 0.1667, 0.2194], ["Si", 0.5, 0.5, 0.2194], ["Si", 0.6667, 0.8333, 0.2194], ["Si", 0.5, 1.0, 0.2194], ["Si", 0.6667, 0.3333, 0.2194], ["Si", 0.8333, 0.6667, 0.2194], ["Si", 0.8333, 0.1667, 0.2194], ["C", 0.1667, 0.6667, 0.2331], ["C", 0.3333, 0.0, 0.2331], ["C", 0.1667, 0.1667, 0.2331], ["C", 0.3333, 0.5, 0.2331], ["C", 0.5, 0.8333, 0.2331], ["C", 0.5, 0.3333, 0.2331], ["C", 0.6667, 0.6667, 0.2331], ["C", 0.8333, 0.0, 0.2331], ["C", 0.6667, 0.1667, 0.2331], ["C", 0.8333, 0.5, 0.2331], ["C", 0.0, 0.8333, 0.2331], ["C", 0.0, 0.3333, 0.2331], ["H", 0.1667, 0.6667, 0.2564], ["H", 0.3333, 0.0, 0.2564], ["H", 0.1667, 0.1667, 0.2564], ["H", 0.3333, 0.5, 0.2564], ["H", 0.5, 0.8333, 0.2564], ["H", 0.5, 0.3333, 0.2564], ["H", 0.6667, 0.6667, 0.2564], ["H", 0.8333, 0.0, 0.2564], ["H", 0.6667, 0.1667, 0.2564], ["H", 0.8333, 0.5, 0.2564], ["H", 0.0, 0.8333, 0.2564], ["H", 0.0, 0.3333, 0.2564], ["O", 0.2022, 0.4875, 0.6947], ["O", 0.5507, 0.1658, 0.6888], ["La", 0.973, 0.2377, 0.7935], ["La", 0.8354, 0.8208, 0.6684], ["O", 0.9581, 0.2628, 0.7369], ["La", 0.5151, 0.9572, 0.7936], ["O", 0.1491, 0.304, 0.9639], ["O", 0.3453, 0.7073, 0.9638], ["O", 0.8727, 0.4029, 0.787], ["O", 0.3177, 0.6741, 0.7861], ["O", 0.044, 0.8302, 0.6869], ["La", 0.8564, 0.4229, 0.7347], ["O", 0.1203, 0.6996, 0.8489], ["O", 0.8009, 0.1641, 0.6324], ["La", 0.2711, 0.0264, 0.6652], ["O", 0.5866, 0.3537, 0.8968], ["O", 0.6551, 0.8226, 0.6345], ["O", 0.3662, 0.1976, 0.6313], ["O", 0.5274, 0.4892, 0.6316], ["O", 0.0116, 0.5023, 0.9632], ["La", 0.4986, 0.1214, 0.8692], ["Hf", 0.4674, 0.3046, 0.9336], ["O", 0.9876, 0.0646, 0.888], ["La", 0.0825, 0.6384, 0.7977], ["La", 0.1945, 0.2841, 0.7328], ["O", 0.597, 0.708, 0.7746], ["O", 0.819, 0.7999, 0.7278], ["O", 0.5183, 0.9133, 0.843], ["Hf", 0.4061, 0.5359, 0.7925], ["O", 0.2299, 0.3327, 0.784], ["La", 0.922, 0.4407, 0.8631], ["O", 0.899, 0.5002, 0.9101], ["O", 0.7877, 0.7879, 0.8452], ["O", 0.3715, 0.0793, 0.9176], ["O", 0.8318, 0.6465, 0.6341], ["La", 0.5774, 0.9532, 0.6693], ["La", 0.3398, 0.7039, 0.7311], ["O", 0.7278, 0.5371, 0.7604], ["O", 0.3199, 0.9798, 0.7641], ["O", 0.1749, 0.3412, 0.6348], ["La", 0.0819, 0.8748, 0.7367], ["O", 0.0278, 0.0796, 0.8233], ["La", 0.0378, 0.8777, 0.86], ["Hf", 0.6285, 0.6129, 0.7341], ["O", 0.5133, 0.0176, 0.9657], ["O", 0.546, 0.9628, 0.7375], ["La", 0.5998, 0.5442, 0.8582], ["O", 0.8576, 0.655, 0.9645], ["La", 0.7193, 0.9512, 0.8729], ["La", 0.8373, 0.8485, 0.7966], ["La", 0.3255, 0.6982, 0.8677], ["O", 0.2672, 0.0871, 0.8511], ["La", 0.2487, 0.1117, 0.8002], ["La", 0.978, 0.2803, 0.6662], ["La", 0.7811, 0.2707, 0.9321], ["O", 0.8764, 0.4318, 0.6843], ["La", 0.103, 0.6541, 0.6682], ["O", 0.538, 0.1755, 0.8148], ["Hf", 0.3749, 0.9005, 0.9353], ["O", 0.6012, 0.2475, 0.7549], ["O", 0.5467, 0.735, 0.7006], ["O", 0.5017, 0.4926, 0.9601], ["O", 0.5072, 0.4232, 0.8053], ["O", 0.8384, 0.1656, 0.9653], ["O", 0.7562, 0.1928, 0.8804], ["O", 0.1751, 0.8446, 0.9634], ["O", 0.4849, 0.0131, 0.6318], ["O", 0.9796, 0.8078, 0.9115], ["Hf", 0.0203, 0.6688, 0.9351], ["O", 0.1576, 0.4582, 0.8889], ["O", 0.3085, 0.3157, 0.912], ["O", 0.2812, 0.1206, 0.7161], ["O", 0.7549, 0.0201, 0.7888], ["O", 0.0354, 0.0549, 0.7585], ["O", 0.6522, 0.839, 0.9651], ["O", 0.0539, 0.8406, 0.7992], ["O", 0.3963, 0.5515, 0.8376], ["O", 0.3274, 0.1748, 0.9657], ["O", 0.0059, 0.9975, 0.6351], ["O", 0.6423, 0.3282, 0.9632], ["La", 0.6648, 0.3887, 0.6599], ["La", 0.7871, 0.0024, 0.735], ["O", 0.3282, 0.862, 0.695], ["O", 0.1694, 0.8309, 0.632], ["O", 0.3312, 0.673, 0.6349], ["La", 0.4054, 0.5471, 0.6648], ["Hf", 0.4606, 0.0947, 0.7294], ["Hf", 0.6633, 0.3747, 0.7956], ["O", 0.4978, 0.9189, 0.9013], ["O", 0.9927, 0.4817, 0.6319], ["O", 0.4062, 0.5036, 0.7431], ["O", 0.6254, 0.5153, 0.6951], ["La", 0.7279, 0.734, 0.9364], ["O", 0.2106, 0.7184, 0.9149], ["O", 0.7632, 0.4858, 0.8332], ["O", 0.0559, 0.381, 0.8332], ["La", 0.1193, 0.0712, 0.9316], ["La", 0.1624, 0.2747, 0.8628], ["La", 0.2575, 0.4972, 0.935], ["O", 0.5912, 0.7022, 0.8932], ["O", 0.8284, 0.0403, 0.6859], ["O", 0.9596, 0.961, 0.9661], ["O", 0.0807, 0.6466, 0.7433]]}, "definitions": "The barrier for holes is the channel's valence edge less the insulator's, and that for electrons is the insulator's conduction edge less the channel's. By our own rule, the glass's valence edge passes over one filled level for every 20 anions, which in oxides usually puts it 0.2 to 0.7 eV under the highest, and with nitrogen can put it further. Its conduction edge passes over up to as many empty levels that are spread over fewer than ten atoms.", "run_times": ["r²SCAN and HSE06 on the channel's crystal (8 atoms): 8 s on 16 vCPUs (Intel Xeon).", "melt, quench and vibrations of the glass with PET-MAD, 6 runs (91 atoms): 1,328 to 1,493 s each on 4 vCPUs (AMD EPYC).", "r²SCAN relaxation of the glass in the DFT code, 6 runs (91 atoms): 168 to 348 s each on 16 vCPUs (AMD EPYC, Intel Xeon).", "levels of the glass in the DFT code, once with HSE06 and twice with dielectric-dependent PBE0, 6 runs (91 atoms): 283 to 843 s each on 16 vCPUs (AMD EPYC, Intel Xeon).", "melt and quench of the insulator on the channel with PET-MAD, 10 runs (271 atoms): 712 to 1,707 s each on 16 vCPUs (AMD EPYC, Intel Xeon).", "r²SCAN relaxation of the stack in the DFT code, 10 runs (367 atoms): 239 to 702 s each on 16 vCPUs (AMD EPYC, Intel Xeon)."]}